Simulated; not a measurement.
{"formula": "C6H6BrFeNO3S2", "space_group": "P2_1/c", "property": "Bader charges", "method": {"name": "r²SCAN+rVV10, with Bader's analysis of the density", "program": "our DFT code", "known_error": "In our tests on over 100 crystals, our DFT code's and VASP's mean charges of an element differed by 0.01 e in the median, and by about 0.3 e at most, in perchlorates, where our DFT code's match a calculation with all the electrons."}, "notes": ["Sites are numbered by element in the order of the structure's list, and are given only where an element's atoms differ by 0.05 e or more.", "A Bader charge is not an oxidation state: in a salt it's usually smaller, and in an alloy it also counts how the atoms share the space.", "Our own script averages the atoms' charges, and gives any maximum of the density on a bond between two like atoms of a non-metal or metalloid to those atoms.", "The remaining notes are on the crystal's structure and ground state.", "In a crystal of molecules, the gap in r²SCAN+rVV10 was typically 35 to 45% narrower than by G₀W₀ in our tests."], "values": {"mean_charges_e": {"N": -1.29, "H": 0.07, "Fe": 0.97, "C": 0.67, "O": -1.19, "S": -0.01, "Br": -0.52}, "charges_of_unlike_sites_e": {"C1": 0.3, "C2": 1.08, "C3": 0.2, "C4": 0.32, "C5": 1.06, "C6": 1.06}, "mean_basin_volumes_Å3": {"N": 10.7, "H": 6.5, "Fe": 8.5, "C": 9.3, "O": 19.5, "S": 26.9, "Br": 38.8}}, "structure": {"cell": {"a": 6.194, "b": 11.575, "c": 15.299, "beta": 104.57}, "sites": [["N", "4e", 0.196, 0.2012, 0.0388], ["H", "4e", 0.055, 0.0654, 0.097], ["H", "4e", 0.0893, 0.6999, 0.4118], ["H", "4e", 0.1047, 0.6161, 0.5103], ["H", "4e", 0.174, 0.1616, 0.9033], ["H", "4e", 0.3258, 0.0611, 0.9835], ["H", "4e", 0.4473, 0.1962, 0.9689], ["Fe", "4e", 0.4554, 0.0125, 0.6875], ["C", "4e", 0.0028, 0.1419, 0.0548], ["C", "4e", 0.267, 0.5727, 0.1085], ["C", "4e", 0.2764, 0.2051, 0.5849], ["C", "4e", 0.2919, 0.3473, 0.4694], ["C", "4e", 0.3002, 0.0702, 0.3108], ["C", "4e", 0.3963, 0.5515, 0.2844], ["O", "4e", 0.1394, 0.6248, 0.0568], ["O", "4e", 0.1405, 0.1199, 0.3094], ["O", "4e", 0.3601, 0.5887, 0.3483], ["S", "4e", 0.1715, 0.1479, 0.6691], ["S", "4e", 0.4979, 0.1271, 0.5689], ["Br", "4e", 0.294, 0.6395, 0.6992]], "relaxed_in": "r²SCAN+rVV10", "starting_structure": "a measured one from the Crystallography Open Database"}, "ground_state": {"method": "r²SCAN+rVV10", "program": "our DFT code", "energy_above_hull_meV_per_atom": 263, "magnetic_order": "none"}, "notes_on_the_results": {"notes": ["The remaining notes are on the crystal's structure and ground state.", "Its volume ends 7% smaller than in the measured structure from which it began. The calculation leaves out thermal and zero-point expansion."]}, "run_times": {"this_property": ["Our DFT code, r²SCAN+rVV10 single point with Bader charges (80 atoms, 40 k-points): 68 s on 16 vCPUs (Intel Xeon)."]}}